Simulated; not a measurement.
{"formula": "Cs2PbCuF6", "space_group": "Fm-3m", "property": "relaxed structure and formation energy", "method": {"name": "r²SCAN", "program": "dft", "known_error": "On oxides and halides in our tests, it missed measured formation enthalpies by 0.07 eV per atom and volumes by 1% on average. Its competing phases and elements may have used any of our builds. Put on one zero, their energies agreed within 0.13 meV per atom in nine of ten, but about one magnetic run in fifty ended in another state."}, "notes": ["A learned potential took the relaxation's first steps, and DFT finished it. No distortion of lower symmetry was looked for, except any that an order of spins or orbitals brings, so the crystal may be unstable against one.", "The values with spin–orbit coupling rest on a further run, with no atom moved and the spins started along c. All the others leave it out. In our tests on four compounds of Pb, formation energies lay 0.12 eV per atom below measured enthalpies on average without the coupling, and 0.03 below with it.", "The hull is built from a list of measured and predicted phases of these elements, in the same method. Most of those were relaxed by a learned potential and then loosely by DFT, which in a few left the potential's cell as it was.", "In our tests the cohesive energies of 22 transition metals missed by 0.4 eV per atom on average, and a compound carries its elements' errors in proportion.", "Without spin–orbit coupling, which lowers free atoms of Tl, Pb, Bi and Po, the cohesive energy is too high.", "The formation energy is relative to bcc Cs, fcc Pb, fcc Cu and F₂ molecules.", "Our list of phases has no other structure of this formula, so none was compared.", "Its gap is called direct or indirect in the zone of the magnetic cell, which is twice as large as the crystal's primitive cell and folds its bands.", "r²SCAN can choose the wrong magnetic order, or give one to a crystal that really has none."], "caution": "Some of these results are doubtful; see the notes after them.", "values": {"formation_energy_eV_per_atom": -2.52, "energy_above_hull_meV_per_atom": 29, "cohesive_energy_eV_per_atom": 3.86, "band_gap_eV": 0.52, "gap_is_direct": false, "least_direct_gap_eV": 0.65, "density_g_per_cm3": 5.96, "volume_Å3_per_atom": 18.12, "magnetic_order": "antiferromagnetic", "kind_of_order_is_decided_in_this_method": true, "net_moment_μB_per_formula_unit": 0.0, "formation_energy_with_spin_orbit_eV_per_atom": -2.484, "band_gap_with_spin_orbit_eV": 0.48, "dimensions_of_bonding": 3, "is_polar": false, "nearest_neighbours_Å": {"Cu–F": 2.05, "Pb–F": 2.44, "Cs–F": 3.18}, "neighbours": {"Cs": "12 F at 3.18 Å [CsF₁₂ cuboctahedron]", "Pb": "6 F at 2.44 Å [PbF₆ octahedron]", "Cu": "6 F at 2.05 Å [CuF₆ octahedron]", "F": "1 Cu at 2.05 Å, 1 Pb at 2.44 Å (Cu–F–Pb 180°) and 4 Cs at 3.18 Å"}, "shortest_distances_of_other_pairs_Å": {"Cs–Pb": 3.89, "Cs–Cu": 3.89}, "lowest_mixture_of_other_formulas": [{"formula": "Cs2CuF4", "space_group": "Cmce", "share_of_atoms": 0.7, "formation_energy_eV_per_atom": -2.546, "structure_is_by_analogy": true}, {"formula": "PbF2", "space_group": "Fm-3m", "share_of_atoms": 0.3, "formation_energy_eV_per_atom": -2.557, "structure_is_from": "the Materials Project"}], "energy_above_that_mixture_meV_per_atom": 29}, "structure": {"cell": {"a": 8.983}, "sites": [["Cs", "8c", 0.25, 0.25, 0.25], ["Pb", "4a", 0, 0, 0], ["Cu", "4b", 0.5, 0.5, 0.5], ["F", "24e", 0.2715, 0, 0]], "relaxed_in": "r²SCAN", "before_relaxation": {"source": "a calculated one from the Open Quantum Materials Database", "space_group": "Fm-3m", "cell": {"a": 8.862}, "sites": [["Cs", "8c", 0.25, 0.25, 0.25], ["Pb", "4a", 0, 0, 0], ["Cu", "4b", 0.5, 0.5, 0.5], ["F", "24e", 0.2669, 0, 0]]}}, "notes_on_the_results": {"notes": ["Through its 6 F, Pb shares corners with 6 Cu. Through its 6 F, Cu shares corners with 6 Pb. That count leaves out Cs.", "In its magnetic order, a distortion strains the crystal by up to 2.8% and shifts atoms by up to 0.09 Å, which is averaged out in the structure that is given. Before that averaging, Cu has 6 F (2 at 1.90 and 4 at 2.13 Å).", "Spin–orbit coupling changes the gap by at most a third, and on average narrows the direct gaps by under a third of the least one, so the bands are taken not to be inverted by it.", "Without a U, the gap in r²SCAN of a compound with moments on an open d shell can be several times too narrow."]}, "run_times": {"relaxation_and_ground_state": ["The learned potential PET-MAD, first guess at the structure, which DFT may not use (10 atoms): 16 s on 4 vCPUs (Intel Xeon).", "r²SCAN single point, 14 runs: from 6 s (10 atoms, 5×5×5 k-mesh, light settings) to 29 s (20 atoms, 64 k-points, spin-polarised, light settings) on 4 vCPUs (Intel Xeon), summing to 3.1 min.", "r²SCAN single point, 2 runs (20 atoms, 96 k-points, spin-polarised): 11 to 14 s each on 16 vCPUs (Intel Xeon).", "r²SCAN relaxation, 3 runs (spin-polarised): from 8 s (10 atoms, 6×6×6 k-mesh, 5 steps) to 24 s (20 atoms, 108 k-points, 9 steps) on 16 vCPUs (Intel Xeon), summing to 45 s.", "r²SCAN single point with band energies, 4 runs (20 atoms, spin-polarised): from 5 s (36 k-points, bands at 10 k-points) to 23 s (96 k-points, bands at 24 k-points) on 16 vCPUs, summing to 60 s.", "r²SCAN+SOC single point with band energies, 2 runs (20 atoms, 36 k-points): 27 s (bands at 10 k-points) and 38 s (with a search for the band edges over many further k-points) on 16 vCPUs (Intel Xeon).", "Together these used 66 vCPU-minutes."]}}